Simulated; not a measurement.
{"formula": "Y2CuSn", "space_group": "P2_1/m", "property": "electric field gradients and quadrupole couplings", "method": {"name": "r²SCAN", "program": "dft", "known_error": "In our tests on 74 crystals, none a known magnet or with a U, 83 quadrupole couplings lay typically 10% from the measured ones, but small ones can be far off, and in four salts with nearly degenerate d orbitals Fe's Mössbauer splittings were mostly 1.6 to 3 times too large."}, "notes": ["The gradients are for atoms at rest. Vzz is the tensor's principal value of largest size. A coupling is the size of eQVzz/h, for the isotope's tabulated quadrupole moment Q (Stone, IAEA, INDC(NDS)-0833, 2021). A site's number counts its element's sites in the structure's order.", "Spin–orbit coupling is left out, which can move the gradients at and beside Sn. In our tests it moved some heavy elements' by next to nothing, and Bi's in Bi₂Se₃ by over half.", "The gradients are those of the magnetic state, whose order, uneven filling of the orbitals or slight distortion can give a site a gradient or an asymmetry that the structure's symmetry forbids. Where it makes a site's atoms differ, the largest is given. An NQR line leaves out the hyperfine field of that order, which would split it.", "The remaining notes are on the crystal's structure and ground state.", "r²SCAN can give a metal moments that are too large, or that the real one lacks, and can choose the wrong order."], "caution": "Some of these results are doubtful; see the notes after them.", "structure": {"cell": {"a": 6.11, "b": 4.322, "c": 7.955, "beta": 109.47}, "sites": [["Y", "2e", 0.2028, 0.25, 0.4423], ["Y", "2e", 0.205, 0.25, 0.9065], ["Cu", "2e", 0.6421, 0.25, 0.2852], ["Sn", "2e", 0.652, 0.25, 0.7896]], "relaxed_in": "r²SCAN", "starting_structure": "a calculated one from the Alexandria database"}, "values": {"sites": {"Y1": {"Vzz_1e21_V_per_m2": -1.51, "asymmetry": 0.44}, "Y2": {"Vzz_1e21_V_per_m2": -1.46, "asymmetry": 0.68}, "Cu": {"Vzz_1e21_V_per_m2": 6.6, "asymmetry": 0.28, "Vzz_axis": "along c", "isotope": "63Cu", "quadrupole_coupling_size_MHz": 35.1, "highest_NQR_line_MHz": 17.8}, "Sn": {"Vzz_1e21_V_per_m2": -2.63, "asymmetry": 0.44}}}, "ground_state": {"method": "r²SCAN", "program": "dft", "energy_above_hull_meV_per_atom": 75, "magnetic_order": "ferromagnetic"}, "notes_on_the_results": {"notes": ["By Löwdin's projections, Cu's d orbitals hold 9.72 electrons, and dxy + dx²−y² − (dxz + dyz)/2 − dz² is −0.03, with z along the axis of Vzz. These counts move charge from anions to cations, so they compare only between sites with like neighbours, and to about 0.03 electron. A positive imbalance makes Vzz more positive, but uneven p orbitals, which aren't counted, often outweigh it.", "At Y1, Y2 and Sn, a coarser mesh of k-points may change the gradient by up to a quarter, or by 0.04 × 10²¹ V/m² where it is small."]}, "run_times": {"this_property": ["r²SCAN single point with electric field gradients, 2 runs (8 atoms, spin-polarised): 1.8 min (1,960 k-points) and 2.2 min (960 k-points) on 16 vCPUs.", "r²SCAN single point (8 atoms, 480 k-points, spin-polarised): 57 s on 16 vCPUs (Intel Xeon).", "Together these used 78 vCPU-minutes."]}}